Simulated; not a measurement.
{"formula": "NbRu3P2", "space_group": "Pmc2_1", "property": "electric field gradients and quadrupole couplings", "method": {"name": "r²SCAN", "program": "dft", "known_error": "In our tests on 74 crystals, 83 quadrupole couplings of various elements lay typically 10% from the measured ones, and within 25% four times in five, though small ones can be far off."}, "notes": ["The gradients are for atoms at rest. Vzz is the tensor's principal value of largest size. A coupling is the size of eQVzz/h, for the isotope's tabulated quadrupole moment Q (Stone, IAEA, INDC(NDS)-0833, 2021). A site's number counts its element's sites in the structure's order."], "caution": "Some of these results are doubtful; see the notes after them.", "structure": {"cell": {"a": 3.808, "b": 6.867, "c": 6.254}, "sites": [["Nb", "2a", 0, 0.0902, 0], ["Ru", "2a", 0, 0.3198, 0.381], ["Ru", "2b", 0.5, 0.1855, 0.671], ["Ru", "2b", 0.5, 0.4074, 0.0629], ["P", "2a", 0, 0.3766, 0.7487], ["P", "2b", 0.5, 0.1377, 0.2944]], "relaxed_in": "r²SCAN", "starting_structure": "a guess, made by putting other elements into another crystal's structure, and relaxing or resizing it with learned potentials"}, "values": {"sites": {"Nb": {"Vzz_1e21_V_per_m2": -6.91, "asymmetry": 0.24, "Vzz_axis": "towards a neighbouring P", "isotope": "93Nb", "quadrupole_coupling_size_MHz": 53.5, "highest_NQR_line_MHz": 8.87}, "Ru1": {"Vzz_1e21_V_per_m2": 1.02, "asymmetry": 0.78, "isotope": "101Ru", "quadrupole_coupling_size_MHz": 11.4, "highest_NQR_line_MHz": 3.12}, "Ru2": {"Vzz_1e21_V_per_m2": -2.75, "asymmetry": 0.99, "isotope": "101Ru", "quadrupole_coupling_size_MHz": 30.6, "highest_NQR_line_MHz": 8.1}, "Ru3": {"Vzz_1e21_V_per_m2": -6.72, "asymmetry": 0.92, "isotope": "101Ru", "quadrupole_coupling_size_MHz": 74.8, "highest_NQR_line_MHz": 20.0}, "P1": {"Vzz_1e21_V_per_m2": 2.17, "asymmetry": 0.92}, "P2": {"Vzz_1e21_V_per_m2": -1.32, "asymmetry": 0.03}}}, "ground_state": {"method": "r²SCAN", "program": "dft", "energy_above_hull_meV_per_atom": 5, "magnetic_order": "none"}, "notes_on_the_results": {"notes": ["By Löwdin's projections, Nb's d orbitals hold 4.30 electrons, and dxy + dx²−y² − (dxz + dyz)/2 − dz² is −0.13, with z along the axis of Vzz. These counts move charge from anions to cations, so they compare only between sites with like neighbours, and to about 0.03 electron. A positive imbalance makes Vzz more positive, but uneven p orbitals, which aren't counted, often outweigh it.", "At Ru1, Ru2, Ru3, P1 and P2, a coarser mesh of k-points may change the gradient by up to a quarter, or by 0.04 × 10²¹ V/m² where it is small.", "Where the asymmetry is near 1, Vzz's sign and axis say little."]}, "run_times": {"this_property": ["r²SCAN single point with electric field gradients (12 atoms, 1,176 k-points): 26 s on 16 vCPUs (AMD EPYC).", "r²SCAN single point with electric field gradients (12 atoms, 540 k-points): 40 s on 4 vCPUs (AMD EPYC).", "r²SCAN single point (12 atoms, 540 k-points): 64 s on 4 vCPUs (AMD EPYC).", "Together these used 14 vCPU-minutes."]}}